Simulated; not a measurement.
{"formula": "AgSbAsO6", "space_group": "C2/c", "property": "electric field gradients and quadrupole couplings", "method": {"name": "r²SCAN", "program": "dft", "known_error": "In our tests on 74 crystals, none a known magnet or with a U, 83 quadrupole couplings lay typically 10% from the measured ones, but small ones can be far off, and in four salts with nearly degenerate d orbitals Fe's Mössbauer splittings were mostly 1.6 to 3 times too large."}, "notes": ["The gradients are for atoms at rest. Vzz is the tensor's principal value of largest size. A coupling is the size of eQVzz/h, for the isotope's tabulated quadrupole moment Q (Stone, IAEA, INDC(NDS)-0833, 2021). A site's number counts its element's sites in the structure's order.", "Spin–orbit coupling is left out, which can move the gradients at and beside Sb. In our tests it moved some heavy elements' by next to nothing, and Bi's in Bi₂Se₃ by over half.", "The gradients are those of the magnetic state, whose order, uneven filling of the orbitals or slight distortion can give a site a gradient or an asymmetry that the structure's symmetry forbids. Where it makes a site's atoms differ, the largest is given. An NQR line leaves out the hyperfine field of that order, which would split it.", "The remaining notes are on the crystal's structure and ground state.", "r²SCAN can choose the wrong magnetic order, or give one to a crystal that really has none."], "caution": "Some of these results are doubtful; see the notes after them.", "structure": {"cell": {"a": 5.004, "b": 8.95, "c": 9.625, "beta": 92.28}, "sites": [["Ag", "4a", 0, 0, 0], ["Sb", "4e", 0, 0.3023, 0.25], ["As", "4e", 0, 0.6346, 0.25], ["O", "8f", 0.1413, 0.4793, 0.3564], ["O", "8f", 0.1788, 0.2282, 0.8565], ["O", "8f", 0.2055, 0.1496, 0.3625]], "relaxed_in": "r²SCAN", "starting_structure": "a calculated one from the Alexandria database"}, "values": {"sites": {"Ag": {"Vzz_1e21_V_per_m2": -12.8, "asymmetry": 0.22}, "Sb": {"Vzz_1e21_V_per_m2": 9.25, "asymmetry": 0.9, "isotope": "121Sb", "quadrupole_coupling_size_MHz": 121, "highest_NQR_line_MHz": 32.7}, "As": {"Vzz_1e21_V_per_m2": 4.41, "asymmetry": 0.13, "Vzz_axis": "at 80° to its shortest bond (to O)", "isotope": "75As", "quadrupole_coupling_size_MHz": 33.2, "highest_NQR_line_MHz": 16.6}, "O1": {"Vzz_1e21_V_per_m2": -13.1, "asymmetry": 0.29, "isotope": "17O", "quadrupole_coupling_size_MHz": 8.12, "highest_NQR_line_MHz": 2.4}, "O2": {"Vzz_1e21_V_per_m2": -11.8, "asymmetry": 0.81, "isotope": "17O", "quadrupole_coupling_size_MHz": 7.31, "highest_NQR_line_MHz": 2.0}, "O3": {"Vzz_1e21_V_per_m2": -12.7, "asymmetry": 0.36, "isotope": "17O", "quadrupole_coupling_size_MHz": 7.89, "highest_NQR_line_MHz": 2.31}}}, "ground_state": {"method": "r²SCAN", "program": "dft", "energy_above_hull_meV_per_atom": 33, "magnetic_order": "antiferromagnetic"}, "notes_on_the_results": {"notes": ["By Löwdin's projections, As's p orbital along the axis of Vzz holds 0.66 electrons, and the two across it 0.67 each on average. These counts move charge from anions to cations, so they compare only between sites with like neighbours, and to about 0.03 electron. In our tests an imbalance of under 0.2 electron followed the gradient poorly.", "Where the asymmetry is near 1, Vzz's sign and axis say little.", "The remaining notes are on the crystal's structure and ground state.", "The crystal's relaxation began in space group P-31c with 18 atoms in the primitive cell, and didn't keep that symmetry.", "Against the structure on which the magnetic orders were first compared, the lowest one's relaxation strains the crystal by up to 2.6% and shifts atoms by up to 0.34 Å.", "Without a U, the gap in r²SCAN of a compound with moments on an open d shell can be several times too narrow."]}, "run_times": {"this_property": ["r²SCAN single point with electric field gradients (36 atoms, 384 k-points, spin-polarised): 17 min on 16 vCPUs (AMD EPYC).", "r²SCAN single point (36 atoms, 384 k-points, spin-polarised): 27 min on 16 vCPUs (AMD EPYC).", "Together these used 12 vCPU-hours."]}}